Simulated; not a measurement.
{"formula": "CdS", "space_group": "R3m", "property": "Pockels effect", "method": {"name": "r²SCAN perturbation theory for χ⁽²⁾, the Raman tensors and the Born charges, and r²SCAN+rVV10 finite displacements for the vibrations at Γ, in a clamped cell at 0 K and at low optical frequency", "program": "The DFT code, with our own scripts for combining those by Veithen, Gonze and Ghosez's formula", "known_error": "In our tests on ten bulk crystals with gaps over 1.5 eV in r²SCAN, a main entry was typically 16% from the measured one and 0.6 to 1.3 times it, but three or four times off against films of AlN and GaN, and other entries were rougher."}, "notes": ["r is in Voigt's notation, with x along a and z along c. Symmetry gives the entries that aren't listed, and all change sign in the inverted crystal.", "Each largest value is over all polarisations of the light and directions of the field. The field's sense, which isn't given, is the one that makes r positive, and its parts' signs follow that.", "A field E changes the refractive index n by −n³rE/2.", "The remaining notes are on the crystal's structure and ground state.", "The gap in r²SCAN+rVV10 is typically 20 to 30% too narrow, by our tests."], "values": {"largest_r_pm_per_V": 3.31, "largest_n3r_pm_per_V": 42.2, "largest_n3r_over_the_permittivity_along_the_field_pm_per_V": 4.71, "of_the_largest_r": {"light_polarised": "along c", "field": "along c", "electrons_part_pm_per_V": 1.98, "ions_part_pm_per_V": 1.33, "clamped_permittivity_along_the_field": 8.97, "vibrations_that_give_most": [{"frequency_cm-1": 232, "part_pm_per_V": 1.33, "kinetic_energy": "78% on S and 22% on Cd"}]}, "r_pm_per_V": {"r33": -3.31, "r13": 1.7, "r51": 1.67, "r22": 1.3}, "electrons_parts_pm_per_V": {"r33": -1.98, "r13": 1.04, "r51": 1.04, "r22": 0.84}, "ions_parts_pm_per_V": {"r33": -1.33, "r13": 0.66, "r51": 0.64, "r22": 0.46}, "refractive_indices_for_light_polarised": {"across c": 2.33, "along c": 2.337}}, "measured": ["Measured on CdS (phase not stated): refractive index 2.46 (in the basal plane, hexagonal 6mm).", "Measured on CdS (P63mc): refractive index 2.477 (single crystal, at 633 nm, along c, uniaxial crystal).", "Measured on CdS (greenockite, P63mc): refractive index 2.506 (at 589 nm, in the basal plane, 293 K).", "Measured on CdS (hexagonal, P63mc): refractive index 2.525 (single crystal, at 589 nm, along c, 298 K).", "Measured on CdS (hexagonal, P63mc): refractive index 2.32 (single crystal, at 1150 nm, in the basal plane).", "Measured on CdS (P63mc): refractive index 2.48 (single crystal, along c)."], "structure": {"cell": {"a": 4.14, "c": 40.48}, "sites": [["Cd", "3a", 0, 0, 0], ["Cd", "3a", 0, 0, 0.1667], ["Cd", "3a", 0, 0, 0.4167], ["Cd", "3a", 0, 0, 0.5833], ["S", "3a", 0, 0, 0.0626], ["S", "3a", 0, 0, 0.2293], ["S", "3a", 0, 0, 0.4794], ["S", "3a", 0, 0, 0.646]], "relaxed_in": "r²SCAN+rVV10", "starting_structure": "a calculated one from the Alexandria database"}, "ground_state": {"method": "r²SCAN+rVV10", "program": "dft", "energy_above_hull_meV_per_atom": 0, "magnetic_order": "none"}, "notes_on_the_results": {"notes": ["The electrons' response keeps r²SCAN's own gap, which is about 1.6 eV on its k-mesh, though a mesh can miss the band edges. The cell is clamped, as above its acoustic resonances, so the part that a piezoelectric strain adds is left out.", "The product n³r is largest for about the same light and field as r.", "The ratio of n³r to the clamped permittivity along the field is largest for about the same light and field as r."]}, "run_times": {"this_property": ["r²SCAN DFPT Raman tensors and χ⁽²⁾ with their ground state (8 atoms, 64 k-points, 432-point k-mesh for the density and further k-points of its own for the field's response): 4.0 min on 16 vCPUs (AMD EPYC).", "r²SCAN+rVV10 finite-difference Γ-point phonons with their ground state (8 atoms, 100 k-points): 25 s on 16 vCPUs (AMD EPYC).", "r²SCAN DFPT permittivity and Born charges with their ground state (8 atoms, 100 k-points, 200-point k-mesh for the density and further k-points of its own for the field's response): 27 s on 16 vCPUs (AMD EPYC).", "Together these used 78 vCPU-minutes."]}}